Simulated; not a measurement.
{"formula": "AgSeO3", "space_group": "C2/m", "property": "magnetic ground state among collinear orders", "method": {"name": "r²SCAN+rVV10", "program": "dft", "known_error": "On insulators without a U in our tests, it told rightly whether a magnet has a net moment or is an antiferromagnet in 124 of 135, missed measured ordered moments by 0.4 μB on average, and gave an order to 9 of 22 that really have none. Its competing phases and elements may have used one too. Put on one zero, their energies agreed within 0.13 meV per atom in nine of ten, but about one magnetic run in fifty ended in another state."}, "notes": ["The moments are spins alone, and a site's is that within a sphere whose radius is about 0.4 of its atom's shortest bond.", "A label such as O1 counts that element's sites, in the structure's order.", "Without a U, the gap in r²SCAN+rVV10 of a compound with moments on an open d shell can be several times too narrow."], "caution": "Some of these results are doubtful; see the notes after them.", "values": {"magnetic_order": "antiferromagnetic", "kind_of_order_is_decided_in_this_method": true, "net_moment_μB_per_formula_unit": 0.0, "site_moments_μB": {"Ag": [0.37, -0.37], "O1": [0.15, -0.15], "O2": [0.08, -0.08]}, "list_of_orders": [{"order": "the ground state's order (spins opposed in all of the Ag–Ag pairs at 3.18 Å, none at 3.80 Å and all at 6.44 Å)", "energy_meV_per_magnetic_atom": -53}, {"order": "spins opposed in all of the Ag–Ag pairs at 3.18 Å, none at 3.80 Å and none at 6.44 Å", "energy_meV_per_magnetic_atom": -52}, {"order": "spins opposed in all of the Ag–Ag pairs at 3.18 Å, all at 3.80 Å and all at 6.44 Å", "energy_meV_per_magnetic_atom": -32}, {"order": "spins opposed in all of the Ag–Ag pairs at 3.18 Å, all at 3.80 Å and none at 6.44 Å", "energy_meV_per_magnetic_atom": -30}, {"order": "parallel spins", "energy_meV_per_magnetic_atom": 0}]}, "structure": {"cell": {"a": 6.385, "b": 7.591, "c": 7.249, "beta": 117.92}, "sites": [["Ag", "4e", 0.25, 0.25, 0], ["Se", "4i", 0.1647, 0, 0.3554], ["O", "4i", 0.1286, 0, 0.848], ["O", "8j", 0.2728, 0.1787, 0.2915]], "relaxed_in": "r²SCAN+rVV10", "starting_structure": "a calculated one, made by putting other elements into a structure from the Materials Project or the Crystallography Open Database and relaxing it with the learned potential PET-OMat"}, "ground_state": {"method": "r²SCAN+rVV10", "program": "dft", "energy_above_hull_meV_per_atom": 56}, "notes_on_the_results": {"notes": ["By their coarse meshes of k-points, the list's energies can be several meV off.", "In a separate calculation of its elastic constants at 0 K, a strain lowered the structure's energy, so it came out mechanically unstable. These values are for it undistorted.", "Another structure of this formula, one built by analogy in space group Pnma, lies 36 meV per atom below the crystal.", "Spins are opposed in all of the Ag–Ag pairs at 3.19 Å and in none at 3.80 Å. The spins form alternating (1 0 −1) layers, 2.9 Å apart.", "This is the lowest state found from 16 collinear starts. The list's distances and energies, per Ag, are from rougher runs with fewer k-points, on the structure relaxed from parallel spins. With the two compared states relaxed and with the full k-points, this state lies 55 meV per Ag below parallel spins. The list leaves out further states, from −24 up. In the list, the state at 0 is a metal."]}}